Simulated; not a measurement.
{"material": "amorphous SiO₂/largely crystalline HfO₂ with an oxide layer of Sr, at 10.9×10¹⁴ cations/cm²", "family": "thinner and thicker dipole layers between amorphous silica and largely crystalline hafnia", "design": {"dopant": "Sr", "codopant": null, "share": 50, "cations": 12}, "added_cations_1e14_per_cm2": {"Sr": 10.88}, "method": "Learned potentials made this structure. NEP89 quenched the two films, and PET-MAD relaxed them, and then, with every mass set to 25 u, melted the middle of the stack at 5000 K, held it at 3200 K for 4.5 ps, cooled it to 1400 K in 9 ps and then to 100 K, and relaxed it. r²SCAN at 500 eV (PAW, Γ point, dipole correction) then relaxed it for up to 12 steps, towards 0.12 eV/Å. Atoms tagged 0 stayed where the potentials put them, and those tagged 2 moved as one body. The undoped stacks' and crystalline oxides' values were calculated beforehand in the DFT code, with the same PAW files. A threshold shift is the vacuum step of a blank, which is the same stack with a layer of HfO₂, less this stack's. The blank's layer has as many cations as this one. What HSE06 adds to the blank is taken from a blank with eight. No cell was tested for whether bonds still join the silica to the hafnia.", "check_against_measurements": "At this dose the method failed its check. With La, Al and Y, mean shifts from the blank were 0.37 V off, where predicting no shift gives 0.29, though the three came out in the measured order. From the stack with no layer, which wasn't the check's zero, they were 0.20 V off. The measured values were interpolated or scaled from other doses, and the other elements and quantities are unchecked at this one. Measured with Sr alone, in other stacks: the most negative of five caps of unknown dose (Kirsch et al., Applied Physics Letters, 2008), whose shifts were 0.25 to 0.6 V in size (Sivasubramani et al., VLSI Symposium 2007).", "limits": "There is no silicon channel, gate metal or fixed charge, and the layer was put at the interface by hand. The potentials have no explicit long-range electrostatics. PET-MAD's energies favour large dipoles more than r²SCAN's do, so it probably exaggerates differences between layers. The slab's free faces can set its gap. The melt's height is fixed by an assumed volume for each oxide, which the added thickness mostly repeats.", "note": "This is one small glass. Its step scatters from glass to glass by 0.6 to 1.2 V, depending on the layer, so only the mean of many is a prediction. A state's shares are as the DFT code divides it among the atoms, and another division would give other shares.", "zero_of_the_shifts": "The blank only adds HfO₂ to HfO₂, which should shift nothing, yet its vacuum step lies 0.41 ± 0.05 V from that of the stack with no layer, for an unknown cause. So the zero of these shifts is unsure by about that much, and those from the blank were mostly more negative than the measured ones.", "threshold_shift_of_all_cells_V": {"mean": -1.608, "standard_error": 0.092, "cells": 128, "mean_from_the_stack_with_no_layer": -1.198}, "r2SCAN": {"vacuum_step_hafnia_less_silica_eV": -1.306, "slab_gap_eV": 3.53, "highest_filled_state_shares": {"O": 0.95, "Si": 0.04, "Hf": 0.0, "Sr": 0.01}, "lowest_empty_state_shares": {"O": 0.6, "Si": 0.04, "Hf": 0.07, "Sr": 0.29}, "threshold_shift_V": 1.212, "largest_force_left_eV_per_angstrom": 0.077, "dopants": {"Sr": {"effective_coordination_number": 5.15, "oxygen_bond_angstrom": 2.515, "share_of_its_oxygens_on_Si": 0.49, "share_of_its_oxygens_on_Hf": 0.54}}, "Si_O_Si_bridges": 42, "oxygens_on_one_Si": 12, "O_O_bonds": 0}, "HSE06_on_that_structure": {"vacuum_step_hafnia_less_silica_eV": -1.471, "slab_gap_eV": 4.582}, "structure_from_the_learned_potentials": {"cell_angstrom": [10.5, 10.5, 30.0], "elements": "O O O O Si O O Si O O O Si O O Si O O Si O O O O O O O O O O Si O Si O Si O O Si O Si O O O O Si O Si O O Si O O Si Si Si O O Si O O O O O Si Si O Si Si O Si Si Si O O O O O O O O O O O Hf Hf O Hf Hf O O O O O O O O O O O O O Hf O Hf O Hf O O O Hf O O O O Hf O O O O O Hf O Hf O Hf Hf Hf Hf Hf Hf Hf Hf O O O Hf Hf O O Hf O O O Hf O Hf Sr Sr O Sr Sr Sr O O O O O Sr Sr Sr Sr Sr Sr O Sr O O O O O", "tags": "101111010100111100110011010010011000100010010101010101110000000101001001112111112221212111222121222222121211122211112212112111112122122222221112111111111111111111111111", "positions_angstrom": [[1.189, 2.174, 9.528], [8.316, 8.392, 5.262], [6.543, 4.928, 14.094], [1.454, 1.86, 12.215], [3.647, 8.521, 13.21], [0.54, 4.216, 11.397], [6.318, 6.711, 5.084], [4.386, 3.584, 10.234], [1.421, 1.264, 5.338], [6.258, 0.395, 10.214], [6.534, 1.057, 5.763], [5.37, 5.598, 5.776], [3.854, 10.067, 10.047], [4.354, 4.936, 9.3], [7.69, 5.869, 13.436], [8.457, 5.283, 12.131], [9.181, 1.003, 5.404], [1.27, 0.757, 8.635], [5.14, 9.217, 13.08], [0.44, 7.102, 13.039], [0.269, 9.429, 5.538], [5.67, 9.144, 5.57], [6.96, 7.29, 13.091], [3.493, 7.455, 9.066], [2.613, 5.385, 7.379], [9.161, 2.842, 12.525], [7.86, 4.992, 7.94], [8.038, 2.604, 7.121], [6.842, 9.414, 10.659], [3.978, 0.631, 5.539], [2.709, 4.539, 5.994], [9.478, 6.246, 9.734], [4.051, 8.442, 10.247], [3.137, 3.019, 6.292], [5.168, 0.045, 7.836], [8.206, 8.943, 8.163], [1.09, 9.969, 9.541], [0.126, 0.5, 5.921], [1.202, 4.577, 5.402], [2.591, 0.856, 7.708], [3.586, 7.274, 14.199], [9.595, 8.329, 7.584], [6.825, 8.054, 5.845], [2.747, 9.768, 13.639], [2.78, 1.459, 6.207], [4.461, 2.162, 9.354], [8.992, 4.563, 5.6], [9.375, 4.065, 11.501], [10.44, 6.802, 5.61], [5.682, 8.313, 10.409], [10.389, 5.257, 6.083], [10.439, 6.49, 14.442], [3.793, 6.082, 8.219], [0.702, 5.063, 14.715], [9.006, 3.73, 9.925], [6.687, 8.84, 13.462], [3.939, 5.173, 5.107], [8.042, 10.459, 7.597], [7.034, 8.044, 7.474], [0.086, 0.824, 7.534], [4.993, 6.322, 7.176], [9.786, 8.22, 5.969], [7.77, 4.099, 6.59], [8.148, 9.009, 9.778], [9.235, 4.966, 8.809], [4.871, 0.617, 9.29], [6.305, 4.276, 5.932], [5.329, 0.082, 6.213], [1.43, 2.854, 10.975], [7.97, 1.132, 6.485], [10.423, 5.112, 7.717], [3.306, 7.982, 11.627], [2.267, 8.957, 20.094], [9.759, 3.614, 21.303], [5.729, 7.101, 24.862], [9.94, 7.086, 21.185], [7.607, 7.105, 17.567], [6.99, 7.123, 20.851], [4.56, 0.046, 21.268], [7.875, 0.494, 17.591], [8.492, 1.85, 23.1], [1.772, 8.846, 24.488], [4.358, 0.098, 23.389], [2.967, 0.163, 17.438], [9.605, 3.6, 23.389], [5.683, 5.421, 20.734], [5.77, 5.344, 22.906], [0.41, 0.539, 15.924], [9.79, 5.343, 18.96], [0.182, 9.971, 18.647], [8.171, 7.096, 24.914], [2.919, 0.097, 24.913], [3.242, 5.348, 23.101], [3.138, 7.225, 17.362], [0.478, 7.099, 24.86], [7.125, 5.007, 19.486], [5.729, 3.597, 24.864], [0.521, 8.846, 22.903], [2.919, 3.597, 24.916], [1.771, 5.347, 24.488], [8.17, 0.097, 24.912], [7.024, 8.846, 24.49], [4.974, 1.413, 19.02], [1.772, 1.845, 24.488], [1.615, 6.377, 19.599], [0.52, 5.348, 22.902], [10.036, 0.163, 21.194], [0.252, 8.905, 20.451], [4.45, 7.139, 21.256], [3.242, 1.849, 23.1], [8.494, 8.847, 23.099], [8.491, 5.348, 23.098], [8.316, 6.724, 19.317], [7.642, 2.138, 19.939], [4.491, 5.616, 19.127], [1.539, 3.045, 17.208], [8.17, 3.599, 24.916], [5.77, 1.839, 22.906], [5.148, 3.593, 14.699], [0.519, 1.838, 22.904], [5.96, 1.691, 20.761], [8.855, 8.709, 19.486], [7.022, 1.846, 24.49], [5.921, 8.795, 20.857], [3.321, 7.276, 19.316], [0.399, 5.257, 20.724], [3.526, 10.472, 19.375], [1.081, 1.15, 17.637], [4.356, 3.599, 23.392], [0.6, 2.144, 20.789], [2.919, 7.097, 24.914], [5.77, 8.845, 22.906], [4.857, 8.831, 19.121], [9.608, 0.098, 23.387], [7.022, 5.347, 24.49], [3.242, 8.847, 23.099], [0.479, 3.599, 24.858], [4.357, 7.099, 23.389], [5.729, 0.098, 24.862], [0.478, 0.098, 24.86], [10.086, 1.946, 19.016], [8.662, 0.366, 19.363], [4.959, 3.527, 21.138], [9.608, 7.098, 23.387], [8.331, 3.477, 18.184], [3.661, 1.303, 12.706], [7.078, 9.349, 14.909], [5.456, 6.327, 16.824], [1.163, 5.54, 17.153], [0.11, 8.041, 10.654], [5.189, 3.818, 16.626], [8.804, 6.219, 14.562], [7.108, 10.361, 20.705], [2.124, 1.325, 19.732], [2.904, 3.606, 10.938], [5.77, 0.556, 16.512], [2.086, 8.93, 15.811], [3.522, 3.391, 18.739], [8.952, 8.993, 16.535], [2.405, 5.476, 12.879], [0.648, 2.584, 14.395], [3.329, 3.498, 14.04], [7.114, 1.874, 12.227], [5.422, 3.38, 11.425], [5.72, 1.773, 14.323], [7.415, 9.663, 12.17], [0.221, 7.42, 15.768], [1.749, 3.775, 20.573]]}, "structure_after_r2SCAN": {"cell_angstrom": [10.5, 10.5, 30.0], "elements": "O O O O Si O O Si O O O Si O O Si O O Si O O O O O O O O O O Si O Si O Si O O Si O Si O O O O Si O Si O O Si O O Si Si Si O O Si O O O O O Si Si O Si Si O Si Si Si O O O O O O O O O O O Hf Hf O Hf Hf O O O O O O O O O O O O O Hf O Hf O Hf O O O Hf O O O O Hf O O O O O Hf O Hf O Hf Hf Hf Hf Hf Hf Hf Hf O O O Hf Hf O O Hf O O O Hf O Hf Sr Sr O Sr Sr Sr O O O O O Sr Sr Sr Sr Sr Sr O Sr O O O O O", "tags": "101111010100111100110011010010011000100010010101010101110000000101001001112111112221212111222121222222121211122211112212112111112122122222221112111111111111111111111111", "positions_angstrom": [[1.144, 2.212, 9.425], [8.316, 8.392, 5.262], [6.459, 4.922, 13.969], [1.372, 1.8, 12.051], [3.521, 8.48, 13.037], [0.479, 4.202, 11.351], [6.318, 6.711, 5.084], [4.345, 3.616, 10.245], [1.421, 1.264, 5.338], [6.244, 0.392, 10.177], [6.534, 1.057, 5.763], [5.37, 5.598, 5.776], [3.826, 10.101, 10.026], [4.361, 4.981, 9.33], [7.519, 5.895, 13.243], [8.312, 5.256, 11.989], [9.181, 1.003, 5.404], [1.27, 0.757, 8.635], [4.973, 9.251, 12.856], [0.379, 7.182, 12.882], [0.269, 9.429, 5.538], [5.67, 9.144, 5.57], [6.669, 7.235, 12.843], [3.449, 7.498, 8.953], [2.613, 5.385, 7.379], [9.092, 2.87, 12.479], [7.86, 4.992, 7.94], [8.038, 2.604, 7.121], [6.795, 9.394, 10.602], [3.978, 0.631, 5.539], [2.709, 4.539, 5.994], [9.494, 6.214, 9.763], [3.998, 8.462, 10.145], [3.137, 3.019, 6.292], [5.168, 0.045, 7.836], [8.206, 8.943, 8.163], [1.127, 9.985, 9.551], [0.126, 0.5, 5.921], [1.202, 4.577, 5.402], [2.591, 0.856, 7.708], [3.569, 7.241, 14.036], [9.595, 8.329, 7.584], [6.825, 8.054, 5.845], [2.568, 9.687, 13.428], [2.78, 1.459, 6.207], [4.476, 2.193, 9.365], [8.992, 4.563, 5.6], [9.311, 4.074, 11.435], [10.44, 6.802, 5.61], [5.631, 8.318, 10.284], [10.389, 5.257, 6.083], [10.278, 6.544, 14.229], [3.793, 6.082, 8.219], [0.464, 5.084, 14.467], [8.985, 3.693, 9.865], [6.469, 8.771, 13.31], [3.939, 5.173, 5.107], [8.042, 10.459, 7.597], [7.034, 8.044, 7.474], [0.086, 0.824, 7.534], [4.993, 6.322, 7.176], [9.786, 8.22, 5.969], [7.77, 4.099, 6.59], [8.135, 8.998, 9.774], [9.235, 4.966, 8.809], [4.854, 0.64, 9.271], [6.305, 4.276, 5.932], [5.329, 0.082, 6.213], [1.37, 2.861, 10.879], [7.97, 1.132, 6.485], [10.423, 5.112, 7.717], [3.212, 7.928, 11.469], [2.162, 9.09, 19.764], [9.606, 3.642, 20.879], [5.567, 7.119, 24.426], [9.638, 7.09, 20.804], [7.335, 7.107, 17.189], [6.768, 7.141, 20.392], [4.42, 0.084, 20.84], [7.758, 0.537, 17.21], [8.33, 1.867, 22.664], [1.61, 8.864, 24.052], [4.196, 0.116, 22.953], [2.831, 0.22, 17.041], [9.444, 3.617, 22.953], [5.464, 5.427, 20.297], [5.608, 5.362, 22.47], [0.236, 0.522, 15.563], [9.589, 5.341, 18.54], [0.085, 9.942, 18.242], [8.009, 7.113, 24.478], [2.757, 0.115, 24.477], [3.081, 5.366, 22.665], [2.894, 7.228, 17.029], [0.316, 7.117, 24.424], [6.91, 4.984, 19.079], [5.567, 3.615, 24.428], [0.359, 8.863, 22.467], [2.758, 3.615, 24.48], [1.609, 5.365, 24.052], [8.008, 0.114, 24.476], [6.862, 8.864, 24.054], [4.876, 1.437, 18.599], [1.61, 1.863, 24.052], [1.236, 6.77, 19.317], [0.358, 5.366, 22.466], [9.912, 0.157, 20.747], [0.145, 8.822, 20.005], [4.253, 7.175, 20.834], [3.08, 1.866, 22.664], [8.332, 8.864, 22.663], [8.329, 5.366, 22.662], [8.098, 6.719, 18.899], [7.542, 2.137, 19.588], [4.203, 5.63, 18.751], [1.367, 3.03, 16.74], [8.008, 3.617, 24.48], [5.608, 1.857, 22.47], [5.006, 3.564, 14.387], [0.357, 1.856, 22.468], [5.834, 1.712, 20.348], [8.714, 8.69, 19.004], [6.86, 1.863, 24.054], [5.733, 8.818, 20.426], [3.109, 7.351, 18.966], [0.172, 5.314, 20.304], [3.375, 10.538, 18.988], [0.928, 1.156, 17.248], [4.195, 3.616, 22.956], [0.446, 2.187, 20.343], [2.758, 7.115, 24.478], [5.608, 8.863, 22.47], [4.657, 8.857, 18.68], [9.446, 0.116, 22.951], [6.86, 5.365, 24.054], [3.08, 8.865, 22.663], [0.317, 3.617, 24.422], [4.196, 7.117, 22.953], [5.568, 0.116, 24.426], [0.316, 0.115, 24.424], [9.945, 1.945, 18.597], [8.54, 0.346, 18.987], [4.783, 3.527, 20.704], [9.446, 7.116, 22.951], [8.111, 3.442, 17.769], [3.548, 1.176, 12.546], [6.757, 9.184, 14.802], [5.197, 6.413, 16.348], [0.99, 5.52, 16.876], [0.123, 8.085, 10.599], [5.012, 3.845, 16.29], [8.631, 6.426, 14.288], [6.95, 10.345, 20.257], [2.005, 1.425, 19.315], [2.828, 3.633, 10.84], [5.585, 0.474, 16.259], [1.858, 8.949, 15.574], [3.404, 3.38, 18.244], [8.763, 8.952, 16.237], [2.274, 5.495, 12.718], [0.579, 2.62, 14.192], [3.166, 3.485, 13.81], [7.086, 1.855, 12.126], [5.325, 3.415, 11.487], [5.578, 1.722, 14.103], [7.325, 9.616, 12.131], [0.06, 7.41, 15.584], [1.525, 3.9, 19.96]]}, "run_times": ["melt and quench of 2 cells with the learned potential PET-MAD, 64 runs (168 atoms): 3,206 to 5,577 s each on 4 vCPUs (AMD EPYC, Intel Xeon).", "r²SCAN relaxation, 128 runs (168 atoms): 98 to 1,326 s each on 16 vCPUs (AMD EPYC, Intel Xeon).", "HSE06 single point, 4 runs (168 atoms): 426 to 1,154 s each on 16 vCPUs (AMD EPYC, Intel Xeon)."]}